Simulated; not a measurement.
{"formula": "RbZnBr3", "space_group": "Cmc2_1", "property": "orbital make-up of the electronic states", "method": {"name": "r²SCAN+rVV10, with Löwdin's projections of the states", "program": "our DFT code", "known_error": "In our tests on 61 crystals, our DFT code and VASP agreed within 0.05 eV on a centre and 1 point on a share nine times in ten, but another choice of orbitals often changes a share by 10 to 60% of itself, and typically moves a centre by 0.1 eV, or by 0.3 for an early metal's d and 0.7 for a metal's p."}, "notes": ["Our DFT code projects the states on free atoms' orbitals, made orthogonal by Löwdin's method, and our own script averages over energy, so counts and shares are approximate.", "A shell's centre is the mean energy of the middle 80% of its filled states, over all its element's atoms, and its marks are the means around their 10% and 90% points. Its count includes its share of the bonds, so a formally empty shell has one too.", "In our tests against measurement (in arXiv:1505.05245 and arXiv:2007.11150), r²SCAN put the d states of Zn and Cd 1.6 to 3.2 eV too high.", "Energies are from the valence-band top, and states are counted down to −17 eV. A shell may have gaps between its marks, so its centre is a mean and needn't be a level. Weight in a distant band can pull a mark far out, and the centre too.", "The shares of the highest filled and the lowest empty state are means over any states that are degenerate with them. Those within 0.3 eV can differ, since a flatter band nearby can outweigh that state.", "These states are calculated without spin–orbit coupling, which would split Br 4p and Rb 4p.", "The remaining notes are on the crystal's structure and ground state.", "The gap of a halide in r²SCAN+rVV10 is typically 25 to 35% too narrow, by our tests."], "caution": "Some of these results are doubtful; see the notes after them.", "structure": {"cell": {"a": 7.675, "b": 13.342, "c": 6.274}, "sites": [["Rb", "4a", 0, 0.1362, 0], ["Zn", "4a", 0, 0.4279, 0.1223], ["Br", "4a", 0, 0.3979, 0.5098], ["Br", "8b", 0.2314, 0.1412, 0.508]], "relaxed_in": "r²SCAN+rVV10", "starting_structure": "a calculated one from the Open Quantum Materials Database"}, "values": {"filled_shells": {"Rb 4p": {"electrons_per_atom": 6.0, "centre_eV": -9.31, "lower_mark_eV": -9.4, "upper_mark_eV": -9.3}, "Zn 3d": {"electrons_per_atom": 10.0, "centre_eV": -5.38, "lower_mark_eV": -5.6, "upper_mark_eV": -4.7}, "Br 4p": {"electrons_per_atom": 5.7, "centre_eV": -1.23, "lower_mark_eV": -3.4, "upper_mark_eV": -0.3}}, "shares_within_0.3_eV_of_the_valence_band_top_percent": {"Br 4p": 96, "Zn 3d": 3, "the rest": 1}, "shares_within_0.3_eV_of_the_conduction_band_bottom_percent": {"Br 4p": 16, "the rest": 84}, "shares_of_the_highest_filled_state_percent": {"Br 4p": 95, "Zn 3d": 4, "the rest": 1}, "shares_of_the_lowest_empty_state_percent": {"Br 4p": 13, "the rest": 87}}, "ground_state": {"method": "r²SCAN+rVV10", "program": "our DFT code", "energy_above_hull_meV_per_atom": 9, "magnetic_order": "none"}, "notes_on_the_results": {"notes": ["The highest energy at which Rb 4p holds most of the states is −9.22 eV, and the next band begins 3.60 eV above that.", "The rest of the states lies in shells that aren't named, such as most elements' outer s, or in no orbital, as between the atoms. At the conduction-band bottom it is so large that the named shells are a poor description. Most metals' empty p shells aren't projected on, so their neighbours' counts and shares take in part of that weight.", "The remaining notes are on the crystal's structure and ground state.", "The crystal's relaxation moved far from the starting structure.", "The crystal's relaxation began in space group P2_1 with 10 atoms in the primitive cell, and ended within 0.03 Å of the higher symmetry of space group Cmc2_1."]}, "run_times": {"this_property": ["Our DFT code, r²SCAN+rVV10 single point with density of states (10 atoms, 4×4×4 k-mesh, 9×9×9 k-mesh for the density of states): 79 s on 16 vCPUs (Intel Xeon)."]}}